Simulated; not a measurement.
{"formula": "Zr3Ga5", "space_group": "Cmcm", "property": "optical response and colour of a metal", "method": {"name": "r²SCAN", "program": "dft", "known_error": "In our tests on 21 metals, its reflectance near 633 nm missed the measured one by 4 percentage points in the median, but by 19 to 28 in copper, TiN and AuAl₂, and in an earlier test by 38 in VN."}, "notes": ["The spectrum is that of independent particles, without local fields or spin–orbit coupling. The free electrons' damping isn't calculated, but taken as 0.1 eV. The transitions between bands are smeared by 0.1 eV, and their lifetimes, which would smooth peaks and dips, are left out.", "A reflectance is a flat surface's at normal incidence, and the colour is that of its mirror reflection in daylight. They and ε are means over polarisations. The film is free-standing and has that mean ε, and the sunlight is AM1.5G. The sphere is far smaller than the wavelength, and a value for a range is a mean over photon energy.", "The lowest plasmon is taken as the first energy at which ε₁ rises through zero with an ε₂ under 2, or under 5 if that zero is sharp. The strongest peak of energy loss can lie far higher. Over 8 eV ε₁ often grazes zero, so the plasmon can be many eV wide, and another zero could have counted. Its energy hasn't been tested against measurement."], "values": {"unscreened_plasma_energy_of_free_electrons_eV": 3.17, "least_unscreened_plasma_energy_over_polarisations_eV": 2.9, "polarisation_of_plasmon_and_onset": "along c", "lowest_plasmon_eV": 15.61, "interband_onset_eV": null, "reflectance_percent": {"450 nm": 51, "550 nm": 49, "633 nm": 50, "650 nm": 51}, "permittivity_at_633_nm": {"ε1": 5.2, "ε2": 20}, "interband_ε2": {"0.5 eV": 43, "0.75 eV": 36, "1 eV": 32, "1.25 eV": 28, "1.5 eV": 24, "2 eV": 19, "3 eV": 18, "5 eV": 13}, "colour_CIELAB": {"L*": 75, "a*": 1, "b*": -2, "C*": 2}, "sunlight_absorbed_by_an_opaque_piece_percent": 46, "daylight_through_a_10_nm_film_percent": 23, "width_of_hyperbolic_range_eV": 0.0, "absorption_of_a_small_sphere_in_water_um2_per_um3": {"400 to 700 nm": 11, "700 to 1350 nm": 4.9}, "mean_interband_ε2_from_800_to_2500_nm": 32}, "structure": {"cell": {"a": 8.86, "b": 7.103, "c": 9.018}, "sites": [["Zr", "4c", 0, 0.1409, 0.25], ["Zr", "8e", 0.2957, 0, 0], ["Ga", "4c", 0, 0.5215, 0.25], ["Ga", "8f", 0, 0.1822, 0.5511], ["Ga", "8g", 0.2078, 0.7887, 0.25]], "relaxed_in": "r²SCAN", "starting_structure": "a calculated one from the Materials Project"}, "ground_state": {"method": "r²SCAN", "program": "dft", "energy_above_hull_meV_per_atom": 0, "magnetic_order": "none"}, "notes_on_the_results": {"notes": ["The free electrons' plasma energy is 3.17 eV (2.9 along a, 3.0 along b and 3.5 along c). The plasmon is given for light polarised along c, where the crystal conducts best. That polarisation's ε₁ first rises through zero at 0.70 eV, but with an ε₂ of 30 that is too damped to count as a plasmon. The lowest zero that is sharp, or has little loss, is the plasmon at 15.61 eV.", "For light polarised along c, the ε₂ of the transitions between bands is already over 1 at 0.3 eV, the lowest energy that is looked at, so no onset is given. A clear window, in which it stays under 1 just above the plasmon, is looked for only where the plasmon lies under 5 eV.", "The absorption of a small sphere of it in water has no strong, clear peak between 0.5 and 5 eV, but rises to 39 μm² per μm³ by 5 eV. The sphere's plasmon needs ε₁ near −3.5 and a small ε₂.", "From 3.56 eV to 4.77 eV, ε₁ is negative for one polarisation and positive for another, and that is the widest of several such stretches. But to count as hyperbolic it has to be larger in size than ε₂ in both, and no such range is 0.05 eV wide. Within that stretch it comes nearest at 4.64 eV, where ε is 0.99 + 14i along a, −0.89 + 13i along b and 0.31 + 14i along c."]}, "run_times": {"this_property": ["r²SCAN single point with independent-particle optics (16 atoms, 216 k-points, 114 empty bands): 56 min on 4 vCPUs (AMD EPYC)."]}}